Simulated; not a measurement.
{"formula": "CeHgV2O8", "space_group": "I-4m2", "property": "spin–orbit splittings at the band edges", "method": {"name": "r²SCAN with spin–orbit coupling", "program": "dft", "known_error": "In our tests on 11 semiconductors with no atom heavier than tellurium, r²SCAN's split-off energies were typically 5% under the measured ones (in Carrier and Wei, arXiv:cond-mat/0403409), while its gaps are usually too narrow, and its spin splittings have had only one test against measurement (Sakano et al., arXiv:1205.3005)."}, "notes": ["The bands, and so the gap, were made self-consistent with spin–orbit coupling, with no atom moved.", "Coordinates of k are in the reciprocal axes of the conventional cell.", "The remaining notes are on the crystal's structure and ground state.", "The gap in r²SCAN is typically 20 to 30% too narrow, by our tests.", "With spin–orbit coupling a gap in r²SCAN is usually too narrow, so it needn't be nearer the real one than the gap without."], "values": {"r²SCAN_gap_without_the_coupling_eV": 1.93, "r²SCAN_gap_with_the_coupling_eV": 1.72, "valence_top_at": "near k = (0.33, 0.33, 0.33)", "conduction_bottom_at": "near k = (0.17, 0.17, 0.42)", "valence_spin_splitting_meV": 98, "conduction_spin_splitting_meV": 21}, "structure": {"cell": {"a": 7.157, "c": 6.439}, "sites": [["Ce", "2a", 0, 0, 0], ["Hg", "2c", 0, 0.5, 0.25], ["V", "2b", 0, 0, 0.5], ["V", "2d", 0, 0.5, 0.75], ["O", "8i", 0.1804, 0, 0.675], ["O", "8i", 0.3078, 0, 0.0926]], "relaxed_in": "r²SCAN", "starting_structure": "a calculated one, made by putting other elements into a structure from the Materials Project or the Crystallography Open Database and relaxing it with the learned potential PET-OMat"}, "ground_state": {"method": "r²SCAN", "program": "dft", "energy_above_hull_meV_per_atom": 2, "magnetic_order": "none"}, "notes_on_the_results": {"notes": ["Without the coupling, the conduction edge at the zone-boundary point k = (0.5, 0.5, 0.5) has three levels within 107 meV. With it, the second pair of levels there lies 47 meV higher than the first, and the third 130 meV higher. The closest fit to one threefold level has a split-off energy of 129 meV, with the reverse of the coupling's sign in p orbitals. That doesn't count as a value, since they may be unrelated f levels of Ce.", "Without the coupling, the valence edge isn't a threefold level that lies clear of the other bands, so it gets no split-off energy.", "Spins at the valence edge: the band's two branches lie 98 meV apart. The edge is a valley away from the k-points at which time reversal makes them meet, so it has no linear coefficient. Of such points the band comes nearest to the edge at Γ, 63 meV lower, near which its branches part by 2αk, with α of 0.31 eV Å across [0 0 1] and next to nothing along it.", "Spins at the conduction edge: the band's two branches lie 21 meV apart. The edge is a valley away from the k-points at which time reversal makes them meet, so it has no linear coefficient. Of such points the band comes nearest to the edge at the zone-boundary point k = (0.5, 0, 0.5), 16 meV higher, near which its branches part by 2αk, with α of 0.08 eV Å along [3 0 −1], under 0.05 along [0 1 0], and next to nothing at right angles to both."]}, "run_times": {"this_property": ["r²SCAN+SOC single point with band energies (12 atoms, 4×4×4 k-mesh, with a search for the band edges over many further k-points): 20 s on 16 vCPUs (AMD EPYC)."]}}